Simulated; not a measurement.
{"material": "amorphous Al₀.₇P₀.₃O₁.₈ on GaN", "family": "amorphous insulators on GaN and silicon carbide", "design": {"channel": "GaN", "host": "Al", "guest": "P", "share": 0.3, "nitrogen": 0}, "what": "one periodic stack of amorphous Al₀.₇P₀.₃O₁.₈ and GaN(0001), with two interfaces", "formula": "Al31Ga120H18N120O88P13", "method": "Quenched from the melt with the learned potential PET-MAD, and partly relaxed in r²SCAN with the channel's inner planes held. The barriers use this stack's line-up, HSE06 edges for the channel, and dielectric-dependent PBE0 edges for the vibrating glass. The channel is two mirrored halves, whose backs are capped with hydrogen and face each other across a gap.", "check_against_measurements": {"summary": "Barriers for holes were compared with 18 photoemission values from three groups, mostly of simple oxides on GaN. A change of insulator within one group's values was 0.63 eV off, against 1.03 eV for predicting no change, but among the metal oxides alone it was hardly better than predicting no change. Barriers for electrons failed the same check (1.6 eV off, no better than no change), and oxynitrides, the interface's own dipole and the other properties are unchecked.", "properties": {"barrier for holes": {"bar": "missed, with an error in a change of 0.63 eV, where 0.5 was allowed and predicting no change gives 1.03", "least_change_taken_as_resolved": "0.65 eV"}}, "failed": {"barrier for electrons": "an error in a change of 1.63 eV, against a bar of 0.50 and 1.60 for predicting no change"}}, "caveats": ["The hybrid's gaps of these glasses can miss those of real films by about 2 eV either way. Silica's is 9.9 eV against a measured 8.9 (Afanas'ev and Stesmans, 2000), and MgO's barriers on GaN are 2.3 eV for holes and 0.1 for electrons, against a measured 1.2 and 2.8 (Supardan and colleagues, 2019)."], "caution": "Some of these results are doubtful; see the notes after them.", "against_photoemission": "This very pair wasn't compared. In the check's Al₂O₃ on GaN, the insulator's conduction edge over the channel's valence edge is 0.13 eV above the median of 3 series of measurements (whose values span 0.8 eV), and the barrier for holes is within 0.1 eV of the median of 2 series of measurements (whose values span 0.8 eV). This design may miss by another amount.", "quench_ps": 13.8, "barriers_ev": {"electrons": 4.298, "holes": 1.145}, "r2scan_gap_at_one_k_point_ev": 0.698, "largest_force_left_ev_angstrom": 0.054, "structure_from_learned_potential": {"lattice_angstrom": [[9.567, 5.524, 0.0], [-9.567, 5.524, 0.0], [0.0, 0.0, 46.922]], "sites_fractional": [["Ga", 0.9977, 0.4995, 0.5934], ["Ga", 0.1681, 0.8386, 0.5956], ["Ga", 0.9971, 0.9963, 0.5951], ["Ga", 0.1709, 0.3346, 0.6057], ["Ga", 0.3366, 0.6647, 0.5984], ["Ga", 0.3347, 0.1639, 0.597], ["Ga", 0.5042, 0.4979, 0.5968], ["Ga", 0.6668, 0.8333, 0.5943], ["Ga", 0.4996, 0.995, 0.5974], ["Ga", 0.6592, 0.3246, 0.5985], ["Ga", 0.8426, 0.6676, 0.5983], ["Ga", 0.8329, 0.1628, 0.5977], ["N", 0.1666, 0.6662, 0.5853], ["N", 0.3368, 0.9987, 0.583], ["N", 0.1661, 0.1679, 0.5864], ["N", 0.3335, 0.4946, 0.5859], ["N", 0.4998, 0.8314, 0.5827], ["N", 0.4996, 0.3304, 0.5831], ["N", 0.6735, 0.6675, 0.585], ["N", 0.8326, 0.0007, 0.5819], ["N", 0.6673, 0.1627, 0.5844], ["N", 0.8275, 0.493, 0.5847], ["N", 0.9992, 0.8321, 0.5821], ["N", 0.0034, 0.3332, 0.5871], ["Ga", 0.168, 0.6676, 0.5423], ["Ga", 0.3344, 0.0004, 0.542], ["Ga", 0.1672, 0.1682, 0.5437], ["Ga", 0.3326, 0.4982, 0.5437], ["Ga", 0.4997, 0.8336, 0.5418], ["Ga", 0.5001, 0.3327, 0.5422], ["Ga", 0.6679, 0.6666, 0.5426], ["Ga", 0.8332, 0.0004, 0.5413], ["Ga", 0.6667, 0.1659, 0.5428], ["Ga", 0.8311, 0.4988, 0.5423], ["Ga", 0.9993, 0.833, 0.5415], ["Ga", 0.0013, 0.3319, 0.5433], ["N", 0.0, 0.5, 0.529], ["N", 0.1667, 0.8333, 0.529], ["N", 0.0, 0.0, 0.529], ["N", 0.1667, 0.3333, 0.529], ["N", 0.3333, 0.6667, 0.529], ["N", 0.3333, 0.1667, 0.529], ["N", 0.5, 0.5, 0.529], ["N", 0.6667, 0.8333, 0.529], ["N", 0.5, 0.0, 0.529], ["N", 0.6667, 0.3333, 0.529], ["N", 0.8333, 0.6667, 0.529], ["N", 0.8333, 0.1667, 0.529], ["Ga", 0.0, 0.5, 0.4873], ["Ga", 0.1667, 0.8333, 0.4873], ["Ga", 0.0, 0.0, 0.4873], ["Ga", 0.1667, 0.3333, 0.4873], ["Ga", 0.3333, 0.6667, 0.4873], ["Ga", 0.3333, 0.1667, 0.4873], ["Ga", 0.5, 0.5, 0.4873], ["Ga", 0.6667, 0.8333, 0.4873], ["Ga", 0.5, 0.0, 0.4873], ["Ga", 0.6667, 0.3333, 0.4873], ["Ga", 0.8333, 0.6667, 0.4873], ["Ga", 0.8333, 0.1667, 0.4873], ["N", 0.1667, 0.6667, 0.4736], ["N", 0.3333, 1.0, 0.4736], ["N", 0.1667, 0.1667, 0.4736], ["N", 0.3333, 0.5, 0.4736], ["N", 0.5, 0.8333, 0.4736], ["N", 0.5, 0.3333, 0.4736], ["N", 0.6667, 0.6667, 0.4736], ["N", 0.8333, 1.0, 0.4736], ["N", 0.6667, 0.1667, 0.4736], ["N", 0.8333, 0.5, 0.4736], ["N", 0.0, 0.8333, 0.4736], ["N", 1.0, 0.3333, 0.4736], ["Ga", 0.1667, 0.6667, 0.4319], ["Ga", 0.3333, 1.0, 0.4319], ["Ga", 0.1667, 0.1667, 0.4319], ["Ga", 0.3333, 0.5, 0.4319], ["Ga", 0.5, 0.8333, 0.4319], ["Ga", 0.5, 0.3333, 0.4319], ["Ga", 0.6667, 0.6667, 0.4319], ["Ga", 0.8333, 1.0, 0.4319], ["Ga", 0.6667, 0.1667, 0.4319], ["Ga", 0.8333, 0.5, 0.4319], ["Ga", 0.0, 0.8333, 0.4319], ["Ga", 1.0, 0.3333, 0.4319], ["N", 0.0, 0.5, 0.4183], ["N", 0.1667, 0.8333, 0.4183], ["N", 0.0, 0.0, 0.4183], ["N", 0.1667, 0.3333, 0.4183], ["N", 0.3333, 0.6667, 0.4183], ["N", 0.3333, 0.1667, 0.4183], ["N", 0.5, 0.5, 0.4183], ["N", 0.6667, 0.8333, 0.4183], ["N", 0.5, 0.0, 0.4183], ["N", 0.6667, 0.3333, 0.4183], ["N", 0.8333, 0.6667, 0.4183], ["N", 0.8333, 0.1667, 0.4183], ["Ga", 0.0, 0.5, 0.3766], ["Ga", 0.1667, 0.8333, 0.3766], ["Ga", 0.0, 0.0, 0.3766], ["Ga", 0.1667, 0.3333, 0.3766], ["Ga", 0.3333, 0.6667, 0.3766], ["Ga", 0.3333, 0.1667, 0.3766], ["Ga", 0.5, 0.5, 0.3766], ["Ga", 0.6667, 0.8333, 0.3766], ["Ga", 0.5, 0.0, 0.3766], ["Ga", 0.6667, 0.3333, 0.3766], ["Ga", 0.8333, 0.6667, 0.3766], ["Ga", 0.8333, 0.1667, 0.3766], ["N", 0.1667, 0.6667, 0.3629], ["N", 0.3333, 1.0, 0.3629], ["N", 0.1667, 0.1667, 0.3629], ["N", 0.3333, 0.5, 0.3629], ["N", 0.5, 0.8333, 0.3629], ["N", 0.5, 0.3333, 0.3629], ["N", 0.6667, 0.6667, 0.3629], ["N", 0.8333, 1.0, 0.3629], ["N", 0.6667, 0.1667, 0.3629], ["N", 0.8333, 0.5, 0.3629], ["N", 0.0, 0.8333, 0.3629], ["N", 1.0, 0.3333, 0.3629], ["H", 0.3333, 1.0, 0.3412], ["H", 0.1667, 0.1667, 0.3412], ["H", 0.3333, 0.5, 0.3412], ["H", 0.5, 0.8333, 0.3412], ["H", 0.6667, 0.6667, 0.3412], ["H", 0.6667, 0.1667, 0.3412], ["H", 0.8333, 0.5, 0.3412], ["H", 0.0, 0.8333, 0.3412], ["H", 1.0, 0.3333, 0.3412], ["Ga", 0.9946, 0.5037, 0.0003], ["Ga", 0.1617, 0.8365, 0.9998], ["Ga", 0.0122, 0.0192, 0.9948], ["Ga", 0.1516, 0.3226, 0.0005], ["Ga", 0.3305, 0.6675, 0.0027], ["Ga", 0.3322, 0.1688, 0.0023], ["Ga", 0.502, 0.4994, 0.9998], ["Ga", 0.6697, 0.8342, 0.9998], ["Ga", 0.4984, 0.9995, 0.9991], ["Ga", 0.6612, 0.3349, 0.0016], ["Ga", 0.8347, 0.674, 0.0022], ["Ga", 0.8376, 0.173, 0.9983], ["N", 0.166, 0.6686, 0.0137], ["N", 0.3322, 0.9988, 0.0128], ["N", 0.1695, 0.1699, 0.0157], ["N", 0.3285, 0.4967, 0.0099], ["N", 0.4991, 0.8325, 0.0125], ["N", 0.4979, 0.3349, 0.015], ["N", 0.664, 0.6667, 0.0142], ["N", 0.835, 0.0026, 0.0116], ["N", 0.6637, 0.1674, 0.0131], ["N", 0.8276, 0.5011, 0.0142], ["N", 0.0006, 0.8433, 0.0138], ["N", 0.9959, 0.342, 0.0145], ["Ga", 0.1657, 0.6668, 0.0556], ["Ga", 0.3331, 0.9994, 0.055], ["Ga", 0.1656, 0.1654, 0.0559], ["Ga", 0.3324, 0.4982, 0.0549], ["Ga", 0.5011, 0.8343, 0.0553], ["Ga", 0.4998, 0.3333, 0.0561], ["Ga", 0.6668, 0.6669, 0.0556], ["Ga", 0.8354, 0.0009, 0.054], ["Ga", 0.6669, 0.1668, 0.0549], ["Ga", 0.8327, 0.4999, 0.0557], ["Ga", 0.0008, 0.8363, 0.0549], ["Ga", 0.9988, 0.3342, 0.0555], ["N", 0.0, 0.5, 0.069], ["N", 0.1667, 0.8333, 0.069], ["N", 0.0, 0.0, 0.069], ["N", 0.1667, 0.3333, 0.069], ["N", 0.3333, 0.6667, 0.069], ["N", 0.3333, 0.1667, 0.069], ["N", 0.5, 0.5, 0.069], ["N", 0.6667, 0.8333, 0.069], ["N", 0.5, 0.0, 0.069], ["N", 0.6667, 0.3333, 0.069], ["N", 0.8333, 0.6667, 0.069], ["N", 0.8333, 0.1667, 0.069], ["Ga", 0.0, 0.5, 0.1107], ["Ga", 0.1667, 0.8333, 0.1107], ["Ga", 0.0, 0.0, 0.1107], ["Ga", 0.1667, 0.3333, 0.1107], ["Ga", 0.3333, 0.6667, 0.1107], ["Ga", 0.3333, 0.1667, 0.1107], ["Ga", 0.5, 0.5, 0.1107], ["Ga", 0.6667, 0.8333, 0.1107], ["Ga", 0.5, 0.0, 0.1107], ["Ga", 0.6667, 0.3333, 0.1107], ["Ga", 0.8333, 0.6667, 0.1107], ["Ga", 0.8333, 0.1667, 0.1107], ["N", 0.1667, 0.6667, 0.1243], ["N", 0.3333, 1.0, 0.1243], ["N", 0.1667, 0.1667, 0.1243], ["N", 0.3333, 0.5, 0.1243], ["N", 0.5, 0.8333, 0.1243], ["N", 0.5, 0.3333, 0.1243], ["N", 0.6667, 0.6667, 0.1243], ["N", 0.8333, 1.0, 0.1243], ["N", 0.6667, 0.1667, 0.1243], ["N", 0.8333, 0.5, 0.1243], ["N", 0.0, 0.8333, 0.1243], ["N", 1.0, 0.3333, 0.1243], ["Ga", 0.1667, 0.6667, 0.1661], ["Ga", 0.3333, 1.0, 0.1661], ["Ga", 0.1667, 0.1667, 0.1661], ["Ga", 0.3333, 0.5, 0.1661], ["Ga", 0.5, 0.8333, 0.1661], ["Ga", 0.5, 0.3333, 0.1661], ["Ga", 0.6667, 0.6667, 0.1661], ["Ga", 0.8333, 1.0, 0.1661], ["Ga", 0.6667, 0.1667, 0.1661], ["Ga", 0.8333, 0.5, 0.1661], ["Ga", 0.0, 0.8333, 0.1661], ["Ga", 1.0, 0.3333, 0.1661], ["N", 0.0, 0.5, 0.1797], ["N", 0.1667, 0.8333, 0.1797], ["N", 0.0, 0.0, 0.1797], ["N", 0.1667, 0.3333, 0.1797], ["N", 0.3333, 0.6667, 0.1797], ["N", 0.3333, 0.1667, 0.1797], ["N", 0.5, 0.5, 0.1797], ["N", 0.6667, 0.8333, 0.1797], ["N", 0.5, 0.0, 0.1797], ["N", 0.6667, 0.3333, 0.1797], ["N", 0.8333, 0.6667, 0.1797], ["N", 0.8333, 0.1667, 0.1797], ["Ga", 0.0, 0.5, 0.2214], ["Ga", 0.1667, 0.8333, 0.2214], ["Ga", 0.0, 0.0, 0.2214], ["Ga", 0.1667, 0.3333, 0.2214], ["Ga", 0.3333, 0.6667, 0.2214], ["Ga", 0.3333, 0.1667, 0.2214], ["Ga", 0.5, 0.5, 0.2214], ["Ga", 0.6667, 0.8333, 0.2214], ["Ga", 0.5, 0.0, 0.2214], ["Ga", 0.6667, 0.3333, 0.2214], ["Ga", 0.8333, 0.6667, 0.2214], ["Ga", 0.8333, 0.1667, 0.2214], ["N", 0.1667, 0.6667, 0.235], ["N", 0.3333, 1.0, 0.235], ["N", 0.1667, 0.1667, 0.235], ["N", 0.3333, 0.5, 0.235], ["N", 0.5, 0.8333, 0.235], ["N", 0.5, 0.3333, 0.235], ["N", 0.6667, 0.6667, 0.235], ["N", 0.8333, 1.0, 0.235], ["N", 0.6667, 0.1667, 0.235], ["N", 0.8333, 0.5, 0.235], ["N", 0.0, 0.8333, 0.235], ["N", 1.0, 0.3333, 0.235], ["H", 0.3333, 1.0, 0.2568], ["H", 0.1667, 0.1667, 0.2568], ["H", 0.3333, 0.5, 0.2568], ["H", 0.5, 0.8333, 0.2568], ["H", 0.6667, 0.6667, 0.2568], ["H", 0.6667, 0.1667, 0.2568], ["H", 0.8333, 0.5, 0.2568], ["H", 0.0, 0.8333, 0.2568], ["H", 1.0, 0.3333, 0.2568], ["O", 0.1704, 0.1936, 0.9257], ["O", 0.323, 0.7956, 0.7985], ["O", 0.4538, 0.7139, 0.7383], ["O", 0.8256, 0.9605, 0.678], ["Al", 0.4882, 0.8767, 0.7236], ["O", 0.3734, 0.6862, 0.6352], ["Al", 0.9743, 0.9488, 0.6905], ["O", 0.5845, 0.3301, 0.741], ["O", 0.2298, 0.555, 0.8182], ["O", 0.876, 0.6852, 0.964], ["Al", 0.5489, 0.6492, 0.7599], ["O", 0.5239, 0.5458, 0.7266], ["P", 0.0455, 0.7588, 0.6523], ["O", 0.654, 0.4658, 0.6818], ["O", 0.1498, 0.552, 0.9106], ["O", 0.8664, 0.9943, 0.9374], ["O", 0.5775, 0.493, 0.6328], ["O", 0.9787, 0.5265, 0.9611], ["P", 0.7242, 0.8651, 0.9327], ["Al", 0.219, 0.2068, 0.7375], ["O", 0.3263, 0.4936, 0.9305], ["O", 0.9811, 0.6832, 0.9193], ["O", 0.109, 0.1033, 0.6782], ["O", 0.2721, 0.555, 0.6904], ["O", 0.7447, 0.7623, 0.9146], ["O", 0.64, 0.4199, 0.8416], ["O", 0.5791, 0.153, 0.9117], ["O", 0.3871, 0.9068, 0.8959], ["Al", 0.0628, 0.3937, 0.8892], ["O", 0.392, 0.675, 0.8916], ["Al", 0.199, 0.6652, 0.6949], ["O", 0.5469, 0.4948, 0.9619], ["Al", 0.3206, 0.9911, 0.7173], ["O", 0.659, 0.7969, 0.9617], ["O", 0.8783, 0.0755, 0.7694], ["Al", 0.0182, 0.2169, 0.7886], ["O", 0.8091, 0.6385, 0.7258], ["O", 0.6693, 0.867, 0.6355], ["O", 0.6293, 0.9783, 0.786], ["O", 0.0953, 0.9922, 0.9604], ["O", 0.3383, 0.0531, 0.6817], ["Al", 0.5231, 0.2412, 0.8315], ["O", 0.6786, 0.9699, 0.7334], ["O", 0.8265, 0.6507, 0.8209], ["O", 0.0673, 0.6458, 0.8052], ["O", 0.3533, 0.7238, 0.9422], ["O", 0.5045, 0.8162, 0.6886], ["Al", 0.7184, 0.3494, 0.669], ["O", 0.899, 0.43, 0.6666], ["Al", 0.4198, 0.0825, 0.894], ["Al", 0.4995, 0.8299, 0.6521], ["Al", 0.274, 0.1581, 0.6669], ["O", 0.1452, 0.8802, 0.6327], ["O", 0.2771, 0.0456, 0.9199], ["Al", 0.6449, 0.4908, 0.7219], ["O", 0.1808, 0.2434, 0.7713], ["O", 0.7061, 0.4913, 0.9235], ["P", 0.7315, 0.0457, 0.7615], ["O", 0.6354, 0.2474, 0.803], ["Al", 0.1746, 0.3651, 0.6822], ["O", 0.9538, 0.2704, 0.9122], ["Al", 0.2976, 0.3501, 0.9089], ["Al", 0.4822, 0.1154, 0.656], ["Al", 0.8024, 0.3177, 0.7869], ["Al", 0.499, 0.5627, 0.8147], ["P", 0.2162, 0.1013, 0.942], ["O", 0.9557, 0.7682, 0.7676], ["O", 0.6256, 0.9058, 0.9185], ["Al", 0.9162, 0.6334, 0.7924], ["O", 0.3324, 0.1954, 0.9637], ["P", 0.9978, 0.6694, 0.9511], ["O", 0.0309, 0.2006, 0.9729], ["Al", 0.3851, 0.7998, 0.8675], ["P", 0.7223, 0.5794, 0.8449], ["P", 0.8212, 0.9827, 0.6465], ["P", 0.3023, 0.6095, 0.9183], ["Al", 0.4983, 0.8419, 0.8068], ["O", 0.6363, 0.2777, 0.6365], ["O", 0.4946, 0.98, 0.6378], ["O", 0.0003, 0.3143, 0.695], ["O", 0.6156, 0.6294, 0.8435], ["P", 0.9417, 0.412, 0.6976], ["O", 0.5511, 0.5043, 0.7827], ["O", 0.5151, 0.8619, 0.8427], ["O", 0.6051, 0.1903, 0.6856], ["O", 0.8403, 0.1239, 0.637], ["P", 0.5343, 0.4761, 0.664], ["O", 0.9935, 0.8102, 0.6767], ["Al", 0.2718, 0.2675, 0.8052], ["O", 0.8024, 0.3563, 0.7135], ["O", 0.2369, 0.3202, 0.7121], ["O", 0.6122, 0.3096, 0.9597], ["O", 0.941, 0.902, 0.7262], ["O", 0.4033, 0.3415, 0.6714], ["O", 0.5079, 0.0067, 0.9596], ["O", 0.7924, 0.4686, 0.7783], ["O", 0.8058, 0.6237, 0.8723], ["O", 0.1417, 0.7831, 0.9618], ["O", 0.4161, 0.2433, 0.8017], ["O", 0.225, 0.7377, 0.8485], ["P", 0.2085, 0.6815, 0.8177], ["O", 0.9187, 0.6534, 0.6336], ["Al", 0.1746, 0.3964, 0.8405], ["O", 0.2908, 0.8175, 0.7145], ["Al", 0.9345, 0.1755, 0.9409], ["O", 0.7386, 0.1923, 0.756], ["O", 0.9232, 0.9461, 0.6318], ["O", 0.2438, 0.0691, 0.7351], ["O", 0.7324, 0.7688, 0.7576], ["O", 0.5331, 0.6051, 0.6734], ["Al", 0.6341, 0.2074, 0.7254], ["Al", 0.6423, 0.1731, 0.9448], ["Al", 0.4484, 0.6308, 0.7045], ["O", 0.0288, 0.3989, 0.8543], ["O", 0.3579, 0.1515, 0.6349], ["O", 0.041, 0.5499, 0.7116], ["O", 0.455, 0.3424, 0.918], ["O", 0.3458, 0.4188, 0.8261], ["O", 0.7942, 0.1864, 0.9601], ["O", 0.2179, 0.3718, 0.879], ["Al", 0.815, 0.6541, 0.9082], ["O", 0.4883, 0.038, 0.7308], ["O", 0.5086, 0.6975, 0.7939], ["P", 0.5733, 0.4089, 0.94], ["O", 0.1056, 0.2229, 0.8209], ["Al", 0.4668, 0.897, 0.9281], ["O", 0.9601, 0.332, 0.7911], ["P", 0.8591, 0.7705, 0.7446], ["Al", 0.5874, 0.3623, 0.7806], ["O", 0.1787, 0.3412, 0.6441], ["O", 0.1295, 0.6922, 0.6626], ["O", 0.4299, 0.1433, 0.8599]]}, "structure_after_r2scan": {"lattice_angstrom": [[9.567, 5.524, 0.0], [-9.567, 5.524, 0.0], [0.0, 0.0, 46.922]], "sites_fractional": [["Ga", 0.9956, 0.5094, 0.5976], ["Ga", 0.1706, 0.8381, 0.5957], ["Ga", 0.9953, 0.9938, 0.5957], ["Ga", 0.1681, 0.3358, 0.6059], ["Ga", 0.3363, 0.6644, 0.5987], ["Ga", 0.3328, 0.1644, 0.5998], ["Ga", 0.5074, 0.4998, 0.5974], ["Ga", 0.6666, 0.8346, 0.5943], ["Ga", 0.4989, 0.9963, 0.5984], ["Ga", 0.6592, 0.3247, 0.5987], ["Ga", 0.8413, 0.6646, 0.5972], ["Ga", 0.8351, 0.1637, 0.5986], ["N", 0.1684, 0.6667, 0.5848], ["N", 0.3374, 0.0022, 0.5837], ["N", 0.164, 0.1669, 0.5873], ["N", 0.335, 0.4947, 0.5863], ["N", 0.4993, 0.833, 0.583], ["N", 0.4976, 0.3297, 0.5841], ["N", 0.6737, 0.6696, 0.5844], ["N", 0.8331, 0.0021, 0.5818], ["N", 0.6678, 0.162, 0.5851], ["N", 0.8236, 0.4911, 0.5836], ["N", 0.0008, 0.8311, 0.5824], ["N", 0.0017, 0.3391, 0.5884], ["Ga", 0.1674, 0.6667, 0.5428], ["Ga", 0.3347, 0.0012, 0.5426], ["Ga", 0.1673, 0.1682, 0.5443], ["Ga", 0.3328, 0.4982, 0.5441], ["Ga", 0.4992, 0.8338, 0.5422], ["Ga", 0.4996, 0.3323, 0.5429], ["Ga", 0.6678, 0.6668, 0.5424], ["Ga", 0.8333, 0.0009, 0.5414], ["Ga", 0.6669, 0.1657, 0.5433], ["Ga", 0.8314, 0.4981, 0.5423], ["Ga", 0.9997, 0.833, 0.5417], ["Ga", 0.0012, 0.334, 0.5444], ["N", 0.0, 0.5, 0.529], ["N", 0.1667, 0.8333, 0.529], ["N", 0.0, 0.0, 0.529], ["N", 0.1667, 0.3333, 0.529], ["N", 0.3333, 0.6667, 0.529], ["N", 0.3333, 0.1667, 0.529], ["N", 0.5, 0.5, 0.529], ["N", 0.6667, 0.8333, 0.529], ["N", 0.5, 0.0, 0.529], ["N", 0.6667, 0.3333, 0.529], ["N", 0.8333, 0.6667, 0.529], ["N", 0.8333, 0.1667, 0.529], ["Ga", 0.0, 0.5, 0.4873], ["Ga", 0.1667, 0.8333, 0.4873], ["Ga", 0.0, 0.0, 0.4873], ["Ga", 0.1667, 0.3333, 0.4873], ["Ga", 0.3333, 0.6667, 0.4873], ["Ga", 0.3333, 0.1667, 0.4873], ["Ga", 0.5, 0.5, 0.4873], ["Ga", 0.6667, 0.8333, 0.4873], ["Ga", 0.5, 0.0, 0.4873], ["Ga", 0.6667, 0.3333, 0.4873], ["Ga", 0.8333, 0.6667, 0.4873], ["Ga", 0.8333, 0.1667, 0.4873], ["N", 0.1667, 0.6667, 0.4736], ["N", 0.3333, 1.0, 0.4736], ["N", 0.1667, 0.1667, 0.4736], ["N", 0.3333, 0.5, 0.4736], ["N", 0.5, 0.8333, 0.4736], ["N", 0.5, 0.3333, 0.4736], ["N", 0.6667, 0.6667, 0.4736], ["N", 0.8333, 1.0, 0.4736], ["N", 0.6667, 0.1667, 0.4736], ["N", 0.8333, 0.5, 0.4736], ["N", 0.0, 0.8333, 0.4736], ["N", 1.0, 0.3333, 0.4736], ["Ga", 0.1667, 0.6667, 0.4319], ["Ga", 0.3333, 1.0, 0.4319], ["Ga", 0.1667, 0.1667, 0.4319], ["Ga", 0.3333, 0.5, 0.4319], ["Ga", 0.5, 0.8333, 0.4319], ["Ga", 0.5, 0.3333, 0.4319], ["Ga", 0.6667, 0.6667, 0.4319], ["Ga", 0.8333, 1.0, 0.4319], ["Ga", 0.6667, 0.1667, 0.4319], ["Ga", 0.8333, 0.5, 0.4319], ["Ga", 0.0, 0.8333, 0.4319], ["Ga", 1.0, 0.3333, 0.4319], ["N", 0.0, 0.5, 0.4183], ["N", 0.1667, 0.8333, 0.4183], ["N", 0.0, 0.0, 0.4183], ["N", 0.1667, 0.3333, 0.4183], ["N", 0.3333, 0.6667, 0.4183], ["N", 0.3333, 0.1667, 0.4183], ["N", 0.5, 0.5, 0.4183], ["N", 0.6667, 0.8333, 0.4183], ["N", 0.5, 0.0, 0.4183], ["N", 0.6667, 0.3333, 0.4183], ["N", 0.8333, 0.6667, 0.4183], ["N", 0.8333, 0.1667, 0.4183], ["Ga", 0.0, 0.5, 0.3766], ["Ga", 0.1667, 0.8333, 0.3766], ["Ga", 0.0, 0.0, 0.3766], ["Ga", 0.1667, 0.3333, 0.3766], ["Ga", 0.3333, 0.6667, 0.3766], ["Ga", 0.3333, 0.1667, 0.3766], ["Ga", 0.5, 0.5, 0.3766], ["Ga", 0.6667, 0.8333, 0.3766], ["Ga", 0.5, 0.0, 0.3766], ["Ga", 0.6667, 0.3333, 0.3766], ["Ga", 0.8333, 0.6667, 0.3766], ["Ga", 0.8333, 0.1667, 0.3766], ["N", 0.1667, 0.6667, 0.3629], ["N", 0.3333, 1.0, 0.3629], ["N", 0.1667, 0.1667, 0.3629], ["N", 0.3333, 0.5, 0.3629], ["N", 0.5, 0.8333, 0.3629], ["N", 0.5, 0.3333, 0.3629], ["N", 0.6667, 0.6667, 0.3629], ["N", 0.8333, 1.0, 0.3629], ["N", 0.6667, 0.1667, 0.3629], ["N", 0.8333, 0.5, 0.3629], ["N", 0.0, 0.8333, 0.3629], ["N", 1.0, 0.3333, 0.3629], ["H", 0.3333, 1.0, 0.3412], ["H", 0.1667, 0.1667, 0.3412], ["H", 0.3333, 0.5, 0.3412], ["H", 0.5, 0.8333, 0.3412], ["H", 0.6667, 0.6667, 0.3412], ["H", 0.6667, 0.1667, 0.3412], ["H", 0.8333, 0.5, 0.3412], ["H", 0.0, 0.8333, 0.3412], ["H", 1.0, 0.3333, 0.3412], ["Ga", 0.9972, 0.5042, 0.0003], ["Ga", 0.1633, 0.8373, 0.9997], ["Ga", 0.0161, 0.0213, 0.9943], ["Ga", 0.1548, 0.3231, 0.0002], ["Ga", 0.3322, 0.6687, 0.0001], ["Ga", 0.3346, 0.1696, 0.0026], ["Ga", 0.5048, 0.4998, 0.9995], ["Ga", 0.6714, 0.8339, 0.0003], ["Ga", 0.5003, 0.9997, 0.9989], ["Ga", 0.6631, 0.3352, 0.0015], ["Ga", 0.8368, 0.6741, 0.0018], ["Ga", 0.8377, 0.1726, 0.9986], ["N", 0.1686, 0.6689, 0.0136], ["N", 0.3344, 0.9991, 0.0128], ["N", 0.1721, 0.1704, 0.0159], ["N", 0.3312, 0.4983, 0.0095], ["N", 0.5003, 0.8323, 0.0124], ["N", 0.5005, 0.3356, 0.0152], ["N", 0.6664, 0.6665, 0.0144], ["N", 0.8373, 0.0034, 0.0116], ["N", 0.6649, 0.1677, 0.0132], ["N", 0.8298, 0.5012, 0.0141], ["N", 0.0025, 0.8438, 0.0138], ["N", 0.9978, 0.3414, 0.0143], ["Ga", 0.1666, 0.6669, 0.0552], ["Ga", 0.3332, 0.9993, 0.0549], ["Ga", 0.1659, 0.1655, 0.0559], ["Ga", 0.3327, 0.4989, 0.0544], ["Ga", 0.5004, 0.8337, 0.0549], ["Ga", 0.5001, 0.3336, 0.056], ["Ga", 0.6671, 0.6666, 0.0555], ["Ga", 0.8358, 0.001, 0.0539], ["Ga", 0.6668, 0.1668, 0.0548], ["Ga", 0.8328, 0.5, 0.0555], ["Ga", 0.0009, 0.8364, 0.0547], ["Ga", 0.9991, 0.3343, 0.0554], ["N", 0.0, 0.5, 0.069], ["N", 0.1667, 0.8333, 0.069], ["N", 0.0, 0.0, 0.069], ["N", 0.1667, 0.3333, 0.069], ["N", 0.3333, 0.6667, 0.069], ["N", 0.3333, 0.1667, 0.069], ["N", 0.5, 0.5, 0.069], ["N", 0.6667, 0.8333, 0.069], ["N", 0.5, 0.0, 0.069], ["N", 0.6667, 0.3333, 0.069], ["N", 0.8333, 0.6667, 0.069], ["N", 0.8333, 0.1667, 0.069], ["Ga", 0.0, 0.5, 0.1107], ["Ga", 0.1667, 0.8333, 0.1107], ["Ga", 0.0, 0.0, 0.1107], ["Ga", 0.1667, 0.3333, 0.1107], ["Ga", 0.3333, 0.6667, 0.1107], ["Ga", 0.3333, 0.1667, 0.1107], ["Ga", 0.5, 0.5, 0.1107], ["Ga", 0.6667, 0.8333, 0.1107], ["Ga", 0.5, 0.0, 0.1107], ["Ga", 0.6667, 0.3333, 0.1107], ["Ga", 0.8333, 0.6667, 0.1107], ["Ga", 0.8333, 0.1667, 0.1107], ["N", 0.1667, 0.6667, 0.1243], ["N", 0.3333, 1.0, 0.1243], ["N", 0.1667, 0.1667, 0.1243], ["N", 0.3333, 0.5, 0.1243], ["N", 0.5, 0.8333, 0.1243], ["N", 0.5, 0.3333, 0.1243], ["N", 0.6667, 0.6667, 0.1243], ["N", 0.8333, 1.0, 0.1243], ["N", 0.6667, 0.1667, 0.1243], ["N", 0.8333, 0.5, 0.1243], ["N", 0.0, 0.8333, 0.1243], ["N", 1.0, 0.3333, 0.1243], ["Ga", 0.1667, 0.6667, 0.1661], ["Ga", 0.3333, 1.0, 0.1661], ["Ga", 0.1667, 0.1667, 0.1661], ["Ga", 0.3333, 0.5, 0.1661], ["Ga", 0.5, 0.8333, 0.1661], ["Ga", 0.5, 0.3333, 0.1661], ["Ga", 0.6667, 0.6667, 0.1661], ["Ga", 0.8333, 1.0, 0.1661], ["Ga", 0.6667, 0.1667, 0.1661], ["Ga", 0.8333, 0.5, 0.1661], ["Ga", 0.0, 0.8333, 0.1661], ["Ga", 1.0, 0.3333, 0.1661], ["N", 0.0, 0.5, 0.1797], ["N", 0.1667, 0.8333, 0.1797], ["N", 0.0, 0.0, 0.1797], ["N", 0.1667, 0.3333, 0.1797], ["N", 0.3333, 0.6667, 0.1797], ["N", 0.3333, 0.1667, 0.1797], ["N", 0.5, 0.5, 0.1797], ["N", 0.6667, 0.8333, 0.1797], ["N", 0.5, 0.0, 0.1797], ["N", 0.6667, 0.3333, 0.1797], ["N", 0.8333, 0.6667, 0.1797], ["N", 0.8333, 0.1667, 0.1797], ["Ga", 0.0, 0.5, 0.2214], ["Ga", 0.1667, 0.8333, 0.2214], ["Ga", 0.0, 0.0, 0.2214], ["Ga", 0.1667, 0.3333, 0.2214], ["Ga", 0.3333, 0.6667, 0.2214], ["Ga", 0.3333, 0.1667, 0.2214], ["Ga", 0.5, 0.5, 0.2214], ["Ga", 0.6667, 0.8333, 0.2214], ["Ga", 0.5, 0.0, 0.2214], ["Ga", 0.6667, 0.3333, 0.2214], ["Ga", 0.8333, 0.6667, 0.2214], ["Ga", 0.8333, 0.1667, 0.2214], ["N", 0.1667, 0.6667, 0.235], ["N", 0.3333, 1.0, 0.235], ["N", 0.1667, 0.1667, 0.235], ["N", 0.3333, 0.5, 0.235], ["N", 0.5, 0.8333, 0.235], ["N", 0.5, 0.3333, 0.235], ["N", 0.6667, 0.6667, 0.235], ["N", 0.8333, 1.0, 0.235], ["N", 0.6667, 0.1667, 0.235], ["N", 0.8333, 0.5, 0.235], ["N", 0.0, 0.8333, 0.235], ["N", 1.0, 0.3333, 0.235], ["H", 0.3333, 1.0, 0.2568], ["H", 0.1667, 0.1667, 0.2568], ["H", 0.3333, 0.5, 0.2568], ["H", 0.5, 0.8333, 0.2568], ["H", 0.6667, 0.6667, 0.2568], ["H", 0.6667, 0.1667, 0.2568], ["H", 0.8333, 0.5, 0.2568], ["H", 0.0, 0.8333, 0.2568], ["H", 1.0, 0.3333, 0.2568], ["O", 0.1806, 0.1897, 0.9253], ["O", 0.336, 0.8019, 0.7999], ["O", 0.4666, 0.7198, 0.7386], ["O", 0.8203, 0.9384, 0.6773], ["Al", 0.4972, 0.8819, 0.7245], ["O", 0.372, 0.6844, 0.6357], ["Al", 0.968, 0.9158, 0.6864], ["O", 0.5862, 0.3262, 0.7419], ["O", 0.2367, 0.5578, 0.8181], ["O", 0.8837, 0.6882, 0.9639], ["Al", 0.5566, 0.6498, 0.7601], ["O", 0.519, 0.5374, 0.727], ["P", 0.0557, 0.7371, 0.6515], ["O", 0.6525, 0.4606, 0.6823], ["O", 0.1516, 0.5397, 0.913], ["O", 0.8688, 0.9875, 0.9409], ["O", 0.6007, 0.515, 0.6326], ["O", 0.9827, 0.5267, 0.9611], ["P", 0.7281, 0.8593, 0.9342], ["Al", 0.2144, 0.1947, 0.7366], ["O", 0.3331, 0.4874, 0.9319], ["O", 0.9893, 0.6847, 0.9192], ["O", 0.0977, 0.0544, 0.6696], ["O", 0.2821, 0.5503, 0.6938], ["O", 0.7515, 0.7596, 0.9158], ["O", 0.6457, 0.4214, 0.8421], ["O", 0.5927, 0.1656, 0.9112], ["O", 0.4, 0.9083, 0.8972], ["Al", 0.0698, 0.3853, 0.8894], ["O", 0.3958, 0.6752, 0.8944], ["Al", 0.21, 0.6645, 0.6985], ["O", 0.5587, 0.4951, 0.9623], ["Al", 0.3275, 0.9954, 0.7199], ["O", 0.6571, 0.7876, 0.9625], ["O", 0.8908, 0.0801, 0.7685], ["Al", 0.0271, 0.2231, 0.7879], ["O", 0.8069, 0.6243, 0.7259], ["O", 0.6589, 0.8651, 0.6352], ["O", 0.6444, 0.9769, 0.7871], ["O", 0.1073, 0.9936, 0.9612], ["O", 0.3522, 0.0771, 0.686], ["Al", 0.5277, 0.2421, 0.8322], ["O", 0.6873, 0.9742, 0.7337], ["O", 0.8347, 0.652, 0.821], ["O", 0.0792, 0.6556, 0.8058], ["O", 0.3547, 0.7141, 0.9451], ["O", 0.504, 0.8186, 0.6889], ["Al", 0.7239, 0.3503, 0.6692], ["O", 0.9046, 0.4331, 0.6698], ["Al", 0.4322, 0.0841, 0.8944], ["Al", 0.4938, 0.8314, 0.6525], ["Al", 0.2719, 0.1711, 0.6714], ["O", 0.154, 0.8662, 0.6338], ["O", 0.2911, 0.0442, 0.9213], ["Al", 0.6402, 0.4826, 0.7224], ["O", 0.1917, 0.2592, 0.7687], ["O", 0.7167, 0.4903, 0.924], ["P", 0.7411, 0.0475, 0.762], ["O", 0.6408, 0.2458, 0.8044], ["Al", 0.1796, 0.3704, 0.6815], ["O", 0.9597, 0.2566, 0.9112], ["Al", 0.3069, 0.3477, 0.909], ["Al", 0.4816, 0.121, 0.658], ["Al", 0.8068, 0.316, 0.7884], ["Al", 0.5093, 0.5655, 0.8148], ["P", 0.2275, 0.1013, 0.9424], ["O", 0.9588, 0.7617, 0.7668], ["O", 0.6321, 0.9031, 0.9198], ["Al", 0.9238, 0.6324, 0.7927], ["O", 0.3411, 0.1991, 0.9642], ["P", 0.0041, 0.6703, 0.951], ["O", 0.0398, 0.2012, 0.9724], ["Al", 0.3934, 0.7986, 0.8686], ["P", 0.7302, 0.5811, 0.845], ["P", 0.8147, 0.9666, 0.6461], ["P", 0.3045, 0.6007, 0.9203], ["Al", 0.5101, 0.8431, 0.8079], ["O", 0.6409, 0.282, 0.6369], ["O", 0.4899, 0.9827, 0.639], ["O", 0.0136, 0.3225, 0.6977], ["O", 0.6247, 0.6326, 0.8436], ["P", 0.9486, 0.4153, 0.7006], ["O", 0.5606, 0.5066, 0.7827], ["O", 0.5235, 0.8549, 0.8441], ["O", 0.6167, 0.1924, 0.6864], ["O", 0.8479, 0.1139, 0.6374], ["P", 0.548, 0.491, 0.6635], ["O", 0.9666, 0.7637, 0.6723], ["Al", 0.2826, 0.2761, 0.8035], ["O", 0.8127, 0.3554, 0.7171], ["O", 0.2256, 0.2646, 0.7032], ["O", 0.6188, 0.3073, 0.9601], ["O", 0.9478, 0.8846, 0.723], ["O", 0.4061, 0.3654, 0.6672], ["O", 0.5137, 0.0043, 0.9592], ["O", 0.7979, 0.4667, 0.7794], ["O", 0.8127, 0.6249, 0.8725], ["O", 0.1486, 0.7825, 0.9618], ["O", 0.4233, 0.2465, 0.8018], ["O", 0.2346, 0.7386, 0.8496], ["P", 0.2187, 0.686, 0.8184], ["O", 0.9521, 0.6253, 0.6288], ["Al", 0.1831, 0.3988, 0.84], ["O", 0.2979, 0.8219, 0.7163], ["Al", 0.9379, 0.1705, 0.9413], ["O", 0.7429, 0.1912, 0.7578], ["O", 0.8984, 0.9122, 0.6294], ["O", 0.2422, 0.0601, 0.7391], ["O", 0.7398, 0.7682, 0.7556], ["O", 0.559, 0.6242, 0.6745], ["Al", 0.6425, 0.2083, 0.7265], ["Al", 0.6484, 0.1714, 0.9443], ["Al", 0.464, 0.6395, 0.7048], ["O", 0.0386, 0.3991, 0.8548], ["O", 0.3579, 0.1554, 0.6376], ["O", 0.0494, 0.5536, 0.7145], ["O", 0.4647, 0.3432, 0.9183], ["O", 0.3553, 0.423, 0.8259], ["O", 0.7999, 0.1862, 0.9601], ["O", 0.2296, 0.3728, 0.8793], ["Al", 0.822, 0.6525, 0.9082], ["O", 0.4963, 0.0409, 0.7322], ["O", 0.5183, 0.6994, 0.794], ["P", 0.5829, 0.4083, 0.9403], ["O", 0.1172, 0.228, 0.8193], ["Al", 0.4691, 0.8853, 0.9293], ["O", 0.9658, 0.3341, 0.7923], ["P", 0.8634, 0.761, 0.7433], ["Al", 0.5942, 0.3622, 0.7814], ["O", 0.1694, 0.3415, 0.6443], ["O", 0.1453, 0.6851, 0.6652], ["O", 0.4351, 0.1422, 0.8604]]}, "definitions": "The barrier for holes is the channel's valence edge less the insulator's, and that for electrons is the insulator's conduction edge less the channel's. By our own rule, the glass's valence edge passes over one filled level for every 20 anions, which in oxides usually puts it 0.2 to 0.7 eV under the highest, and with nitrogen can put it further. Its conduction edge passes over up to as many empty levels that are spread over fewer than ten atoms.", "notes_on_the_results": {"known_limit": "Against 12 measured cases on GaN and SiC, ten of this method's conduction edges were within about 0.8 eV, as often high as low. MgO's was about 3 eV too low, and that of an oxide of Al and Ti 1.5 eV too high. So a change in the barrier for electrons between insulators was no better than predicting none. "}, "run_times": ["r²SCAN and HSE06 on the channel's crystal (4 atoms): 11 s on 16 vCPUs (Intel Xeon).", "melt, quench and vibrations of the glass with PET-MAD, 6 runs (112 atoms): 2,508 to 2,716 s each on 4 vCPUs (AMD EPYC).", "r²SCAN relaxation of the glass in the DFT code, 6 runs (112 atoms): 93 to 296 s each on 16 vCPUs (AMD EPYC, Intel Xeon).", "levels of the glass in the DFT code, once with HSE06 and twice with dielectric-dependent PBE0, 6 runs (112 atoms): 156 to 320 s each on 16 vCPUs (AMD EPYC).", "melt and quench of the insulator on the channel with PET-MAD, 10 runs (300 atoms): 800 to 1,832 s each on 16 vCPUs (AMD EPYC, Intel Xeon).", "r²SCAN relaxation of the stack in the DFT code, 10 runs (390 atoms): 252 to 470 s each on 16 vCPUs (AMD EPYC, Intel Xeon)."]}